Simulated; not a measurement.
{"material": "amorphous SiO₂/largely crystalline HfO₂ with an oxide layer of 50% Ba and 50% Ca", "family": "dipole layers between amorphous silica and largely crystalline hafnia", "design": {"dopant": "Ca", "codopant": "Ba", "share": 50}, "added_cations_1e14_per_cm2": {"Ba": 3.63, "Ca": 3.63}, "method": "Learned potentials made this structure. NEP89 quenched the two films, and PET-MAD relaxed them, and then, with every mass set to 25 u, melted the middle of the stack at 5000 K, held it at 3200 K for 4.5 ps, cooled it to 1400 K in 9 ps and then to 100 K, and relaxed it. r²SCAN at 500 eV (PAW, Γ point, dipole correction) then relaxed it for up to 12 steps, towards 0.12 eV/Å. Atoms tagged 0 stayed where the potentials put them, and those tagged 2 moved as one body. The undoped stacks' and crystalline oxides' values were calculated beforehand in the DFT code, with the same PAW files. A threshold shift is the vacuum step of a blank, which is the same stack with a layer of HfO₂, less this stack's.", "check_against_measurements": "This method missed its check: for six elements, differences between mean shifts were 0.32 V off, where 0.25 was allowed and predicting no change gives 0.44. That supports a large change's direction, and not its size. The other quantities are unchecked. No measured shift was compared for Ba. No measured shift was compared for Ca.", "limits": "There is no silicon channel, gate metal or fixed charge, and the layer was put at the interface by hand. The potentials have no explicit long-range electrostatics. PET-MAD's energies favour large dipoles more than r²SCAN's do, so it probably exaggerates differences between layers. The slab's free faces can set its gap. The melt's height is fixed by an assumed volume for each oxide, which the added thickness mostly repeats.", "note": "This is one small glass. Its step scatters from glass to glass by 0.6 to 1.2 V, depending on the layer, so only the mean of many is a prediction. A state's shares are as the DFT code divides it among the atoms, and another division would give other shares.", "zero_of_the_shifts": "The blank only adds HfO₂ to HfO₂, which should shift nothing, yet its vacuum step lies 0.26 ± 0.05 V from that of the stack with no layer, for an unknown cause. So the zero of these shifts is unsure by about that much, and those from the blank were mostly more negative than the measured ones.", "threshold_shift_of_all_cells_V": {"mean": -1.093, "standard_error": 0.077, "cells": 128, "mean_from_the_stack_with_no_layer": -0.828}, "r2SCAN": {"vacuum_step_hafnia_less_silica_eV": 0.079, "slab_gap_eV": 4.042, "highest_filled_state_shares": {"O": 0.95, "Si": 0.0, "Hf": 0.04, "Ca": 0.0, "Ba": 0.0}, "lowest_empty_state_shares": {"O": 0.67, "Si": 0.21, "Hf": 0.03, "Ca": 0.05, "Ba": 0.04}, "threshold_shift_V": -1.706, "largest_force_left_eV_per_angstrom": 0.053, "dopants": {"Ba": {"effective_coordination_number": 5.63, "oxygen_bond_angstrom": 2.659, "share_of_its_oxygens_on_Si": 0.46, "share_of_its_oxygens_on_Hf": 0.58}, "Ca": {"effective_coordination_number": 4.66, "oxygen_bond_angstrom": 2.352, "share_of_its_oxygens_on_Si": 0.53, "share_of_its_oxygens_on_Hf": 0.53}}, "Si_O_Si_bridges": 44, "oxygens_on_one_Si": 8, "O_O_bonds": 0}, "structure_from_the_learned_potentials": {"cell_angstrom": [10.5, 10.5, 29.0], "elements": "O O O Si O Si Si Si O O O O O O Si O Si Si O O O O O O Si O Si O O Si Si Si O Si O O O Si Si O O O O O O O O Si O O O Si O Si O O O O O O Si O Si O Si O Si O Si O Si O O O O O O O Hf O O O O O O Hf Hf Hf O Hf O Hf O O Hf O O O O O O O O O O Hf O O Hf O O O O Hf O Hf Hf O O O O Hf O Hf O O Hf O O O Hf Hf O O Hf Hf Hf Hf O Hf Hf O O Hf Ca O O O Ca O Ba O Ba Ca Ba O O O Ca Ba", "tags": "1010001111111110011110001100010101011111001110111010111000000010011100001121121121221222111112221212112112221122111122222121122111112122222122211111111111111111", "positions_angstrom": [[5.434, 7.587, 11.473], [4.009, 0.845, 5.676], [0.484, 2.585, 9.702], [4.506, 9.771, 5.791], [3.148, 3.468, 6.144], [2.521, 4.906, 6.74], [3.328, 5.021, 9.723], [9.453, 2.935, 9.169], [4.711, 7.173, 16.205], [10.005, 6.417, 11.395], [7.607, 2.271, 12.782], [8.726, 10.246, 12.582], [2.114, 5.725, 10.562], [7.76, 7.455, 12.65], [6.338, 0.577, 10.566], [4.399, 2.02, 8.036], [7.486, 9.611, 5.983], [3.898, 2.051, 9.584], [1.874, 1.918, 12.241], [2.686, 1.01, 10.016], [5.607, 6.368, 13.887], [7.993, 0.663, 5.841], [10.472, 0.589, 6.226], [8.596, 8.468, 5.568], [6.099, 6.514, 15.526], [7.438, 6.298, 10.336], [9.773, 7.464, 6.124], [3.448, 8.718, 5.08], [9.188, 4.302, 8.254], [1.282, 1.613, 10.795], [3.411, 1.947, 6.739], [8.389, 6.281, 11.679], [0.634, 7.739, 5.235], [8.683, 3.376, 12.192], [2.069, 1.305, 7.397], [0.147, 0.418, 11.067], [1.669, 7.643, 12.442], [6.137, 7.633, 12.981], [1.09, 6.893, 11.137], [7.93, 0.665, 10.302], [2.666, 6.396, 6.032], [0.243, 10.16, 8.621], [9.19, 8.903, 10.158], [3.258, 3.447, 10.049], [7.222, 7.656, 15.668], [9.349, 5.873, 6.051], [5.736, 9.849, 9.712], [9.151, 10.314, 10.986], [1.07, 7.932, 9.872], [8.902, 1.745, 8.12], [5.304, 1.799, 10.372], [9.834, 4.478, 6.765], [4.809, 5.468, 10.201], [7.446, 0.677, 13.164], [8.674, 3.183, 10.561], [1.863, 9.152, 6.92], [10.144, 7.732, 7.701], [6.03, 9.548, 5.21], [9.42, 3.087, 5.96], [0.948, 4.583, 6.914], [9.185, 1.55, 6.519], [3.348, 5.159, 8.097], [5.865, 6.68, 10.171], [7.209, 9.273, 7.545], [2.166, 7.961, 5.806], [6.197, 0.258, 12.154], [10.384, 8.628, 9.042], [7.238, 0.554, 14.715], [1.078, 0.036, 7.282], [4.611, 9.432, 7.389], [5.838, 8.989, 8.343], [5.655, 7.423, 8.732], [2.997, 0.452, 19.813], [3.664, 0.903, 16.659], [1.663, 4.249, 23.868], [5.894, 4.168, 20.328], [8.042, 7.701, 19.492], [4.102, 0.74, 23.918], [2.122, 10.205, 16.336], [8.631, 2.443, 18.102], [1.698, 2.503, 21.911], [10.279, 4.258, 16.443], [1.662, 0.749, 23.864], [6.915, 7.744, 23.868], [0.654, 2.305, 18.32], [5.54, 4.244, 22.394], [0.292, 4.246, 22.392], [8.208, 5.992, 23.492], [0.828, 4.193, 20.152], [7.095, 2.568, 19.708], [6.543, 5.024, 15.9], [1.583, 6.19, 19.758], [5.649, 7.822, 20.267], [4.105, 4.242, 23.918], [5.54, 0.742, 22.395], [9.353, 0.745, 23.92], [5.494, 9.486, 18.235], [1.7, 9.494, 21.91], [8.277, 0.793, 20.14], [9.356, 4.244, 23.918], [8.18, 10.002, 17.98], [0.576, 9.898, 17.958], [9.671, 2.497, 22.102], [6.014, 2.236, 18.041], [0.13, 5.946, 18.323], [8.206, 9.492, 23.494], [9.676, 9.497, 22.104], [4.423, 2.492, 22.105], [7.071, 9.505, 19.69], [2.645, 9.27, 14.664], [6.95, 5.995, 21.909], [9.674, 5.995, 22.099], [0.473, 7.805, 20.231], [4.398, 7.662, 18.462], [3.005, 7.656, 19.967], [9.979, 3.992, 18.462], [8.205, 2.494, 23.495], [4.425, 9.491, 22.102], [6.951, 9.489, 21.911], [6.915, 4.246, 23.865], [1.664, 7.743, 23.862], [4.531, 0.964, 18.534], [1.701, 5.991, 21.906], [9.63, 0.743, 18.654], [2.872, 8.956, 17.837], [4.425, 5.992, 22.102], [0.289, 0.748, 22.395], [5.756, 0.804, 20.235], [3.515, 2.756, 18.947], [2.665, 5.966, 17.992], [1.762, 9.355, 19.631], [1.909, 2.239, 19.867], [9.356, 7.742, 23.914], [0.494, 0.622, 20.279], [0.292, 7.743, 22.39], [5.543, 7.742, 22.395], [2.956, 5.991, 23.49], [2.955, 2.494, 23.493], [4.105, 7.741, 23.918], [6.932, 6.023, 19.827], [2.956, 9.491, 23.492], [6.948, 2.493, 21.912], [6.912, 0.743, 23.865], [1.232, 5.703, 16.452], [3.188, 7.05, 14.381], [0.716, 0.602, 15.236], [5.644, 6.081, 18.366], [9.946, 3.228, 13.12], [0.413, 9.06, 13.966], [0.802, 7.363, 15.536], [9.208, 7.881, 17.231], [5.467, 8.881, 13.708], [8.033, 3.048, 15.549], [5.992, 9.544, 15.857], [3.555, 9.991, 12.342], [2.436, 4.842, 15.182], [8.307, 4.493, 19.495], [8.072, 4.875, 12.418], [1.195, 2.706, 14.256], [4.404, 4.168, 17.045]]}, "structure_after_r2SCAN": {"cell_angstrom": [10.5, 10.5, 29.0], "elements": "O O O Si O Si Si Si O O O O O O Si O Si Si O O O O O O Si O Si O O Si Si Si O Si O O O Si Si O O O O O O O O Si O O O Si O Si O O O O O O Si O Si O Si O Si O Si O Si O O O O O O O Hf O O O O O O Hf Hf Hf O Hf O Hf O O Hf O O O O O O O O O O Hf O O Hf O O O O Hf O Hf Hf O O O O Hf O Hf O O Hf O O O Hf Hf O O Hf Hf Hf Hf O Hf Hf O O Hf Ca O O O Ca O Ba O Ba Ca Ba O O O Ca Ba", "tags": "1010001111111110011110001100010101011111001110111010111000000010011100001121121121221222111112221212112112221122111122222121122111112122222122211111111111111111", "positions_angstrom": [[5.46, 7.675, 11.456], [4.009, 0.845, 5.676], [0.472, 2.558, 9.722], [4.506, 9.771, 5.791], [3.148, 3.468, 6.144], [2.521, 4.906, 6.74], [3.265, 4.98, 9.71], [9.45, 2.925, 9.17], [4.41, 6.628, 16.058], [9.894, 6.309, 11.292], [7.554, 2.131, 12.727], [8.654, 10.108, 12.529], [1.938, 5.574, 10.431], [7.735, 7.301, 12.688], [6.289, 0.551, 10.57], [4.399, 2.02, 8.036], [7.486, 9.611, 5.983], [3.88, 2.008, 9.587], [1.894, 1.754, 12.239], [2.66, 0.966, 9.976], [5.416, 6.253, 13.694], [7.993, 0.663, 5.841], [10.472, 0.589, 6.226], [8.596, 8.468, 5.568], [5.822, 6.13, 15.36], [7.323, 6.17, 10.366], [9.773, 7.464, 6.124], [3.448, 8.718, 5.08], [9.188, 4.302, 8.254], [1.263, 1.536, 10.795], [3.411, 1.947, 6.739], [8.307, 6.136, 11.68], [0.634, 7.739, 5.235], [8.64, 3.237, 12.156], [2.069, 1.305, 7.397], [0.084, 0.382, 11.038], [1.584, 7.382, 12.382], [6.111, 7.564, 12.992], [0.978, 6.751, 11.046], [7.878, 0.63, 10.289], [2.666, 6.396, 6.032], [0.243, 10.16, 8.621], [9.143, 8.874, 10.105], [3.26, 3.413, 10.039], [6.99, 7.197, 15.645], [9.349, 5.873, 6.051], [5.687, 9.852, 9.686], [9.096, 10.27, 10.957], [1.024, 7.889, 9.867], [8.902, 1.745, 8.12], [5.283, 1.789, 10.38], [9.834, 4.478, 6.765], [4.66, 5.558, 10.27], [7.392, 0.531, 13.127], [8.611, 3.142, 10.52], [1.863, 9.152, 6.92], [10.144, 7.732, 7.701], [6.03, 9.548, 5.21], [9.42, 3.087, 5.96], [0.948, 4.583, 6.914], [9.185, 1.55, 6.519], [3.348, 5.159, 8.097], [5.796, 6.695, 10.191], [7.209, 9.273, 7.545], [2.166, 7.961, 5.806], [6.122, 0.166, 12.135], [10.367, 8.629, 9.038], [7.235, 0.418, 14.682], [1.078, 0.036, 7.282], [4.611, 9.432, 7.389], [5.838, 8.989, 8.343], [5.655, 7.423, 8.732], [2.776, -0.157, 19.64], [3.519, 0.362, 16.492], [1.448, 3.616, 23.681], [5.714, 3.554, 20.121], [7.85, 7.119, 19.328], [3.887, 0.107, 23.731], [1.972, 9.67, 16.212], [8.451, 1.851, 17.944], [1.483, 1.87, 21.724], [10.201, 3.662, 16.265], [1.447, 0.116, 23.678], [6.7, 7.111, 23.682], [0.466, 1.664, 18.116], [5.325, 3.611, 22.208], [0.076, 3.613, 22.206], [7.993, 5.36, 23.306], [0.616, 3.56, 19.968], [6.904, 1.961, 19.523], [6.21, 4.592, 15.549], [1.417, 5.584, 19.602], [5.445, 7.195, 20.075], [3.89, 3.609, 23.732], [5.324, 0.109, 22.209], [9.137, 0.112, 23.734], [5.277, 8.903, 18.089], [1.485, 8.861, 21.724], [8.068, 0.143, 19.93], [9.14, 3.611, 23.731], [7.931, 9.404, 17.723], [0.35, 9.278, 17.756], [9.456, 1.864, 21.916], [5.832, 1.613, 17.859], [-0.008, 5.331, 18.148], [7.991, 8.859, 23.307], [9.461, 8.864, 21.918], [4.208, 1.859, 21.918], [6.853, 8.884, 19.518], [2.506, 8.74, 14.568], [6.735, 5.362, 21.722], [9.459, 5.362, 21.912], [0.273, 7.175, 20.038], [4.19, 7.066, 18.263], [2.809, 7.062, 19.801], [9.83, 3.383, 18.288], [7.99, 1.861, 23.308], [4.209, 8.858, 21.916], [6.736, 8.856, 21.725], [6.699, 3.613, 23.678], [1.449, 7.11, 23.675], [4.316, 0.383, 18.399], [1.486, 5.358, 21.719], [9.412, 0.126, 18.444], [2.658, 8.376, 17.684], [4.21, 5.359, 21.915], [0.074, 0.115, 22.208], [5.553, 0.211, 20.058], [3.301, 2.162, 18.79], [2.528, 5.374, 17.844], [1.54, 8.742, 19.462], [1.691, 1.613, 19.689], [9.141, 7.11, 23.728], [0.269, -0.005, 20.082], [0.076, 7.11, 22.203], [5.328, 7.109, 22.208], [2.74, 5.358, 23.304], [2.739, 1.861, 23.307], [3.889, 7.108, 23.732], [6.726, 5.425, 19.639], [2.741, 8.858, 23.306], [6.733, 1.86, 21.726], [6.696, 0.11, 23.678], [1.114, 5.149, 16.31], [2.952, 6.539, 14.213], [0.61, 0.089, 15.064], [5.485, 5.502, 18.139], [9.936, 3.001, 13.003], [0.267, 8.598, 13.882], [0.654, 6.786, 15.368], [9.053, 7.247, 17.108], [5.594, 8.827, 13.788], [7.87, 2.809, 15.443], [6.227, 9.317, 15.954], [3.52, 9.847, 12.508], [2.304, 4.283, 15.042], [8.111, 3.944, 19.212], [8.063, 4.736, 12.449], [1.043, 2.311, 14.273], [4.256, 3.584, 16.876]]}, "run_times": ["melt and quench of 2 cells with the learned potential PET-MAD, 64 runs (160 atoms): 1,966 to 6,242 s each on 4 vCPUs (AMD EPYC, Intel Xeon).", "r²SCAN relaxation, 128 runs (160 atoms): 118 to 1,112 s each on 16 vCPUs (AMD EPYC, Intel Xeon).", "HSE06 single point, 4 runs (160 atoms): 519 to 1,405 s each on 16 vCPUs (AMD EPYC, Intel Xeon)."]}